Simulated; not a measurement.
{"formula": "FeZr6Cl14", "space_group": "Cmce", "property": "refractive index and optical absorption", "method": {"name": "r²SCAN+rVV10 by independent particles, moved to HSE06's gap, without excitons, local fields, phonons or spin–orbit coupling", "program": "dft", "known_error": "In our tests on 54 crystals with direct gaps over 1.2 eV, it missed the refractive index measured below the gap by 3% on average, while Abbe numbers were about a quarter too high, and absorption near the edge was often only half the measured."}, "notes": ["The onsets share the error of HSE06's gap. In our tests on eight compounds of Cr, Fe, Co or Ni without moments, HSE06's gap was always wider than the measured one, by 0.5 to 2.3 eV, about as much as it lay above plain r²SCAN's.", "The remaining notes are on the crystal's structure and ground state.", "The gap of a halide in r²SCAN+rVV10 is typically 25 to 35% too narrow, by our tests."], "caution": "Some of these results are doubtful; see the notes after them.", "values": {"refractive_index_at_long_wavelengths": 2.27, "electronic_permittivity": 5.18, "refractive_index_at_589_nm": 2.56, "refractive_index_at_589_nm_by_polarisation": {"along a": 2.59, "along b": 2.52, "along c": 2.57}, "birefringence_at_long_wavelengths": 0.027, "birefringence_at_589_nm": 0.062, "abbe_number": null, "onset_of_direct_absorption_at_1_per_μm_eV": 2.35, "onset_above_band_gap_eV": 0.08, "onset_of_direct_absorption_at_10_per_μm_eV": 2.5, "direct_absorption_at_589_nm_per_μm": 0, "efficiency_of_an_ideal_solar_cell_0.5_μm_thick_by_direct_absorption_percent": 14.9}, "structure": {"cell": {"a": 14.314, "b": 12.76, "c": 11.774}, "sites": [["Fe", "4a", 0, 0, 0], ["Zr", "8f", 0, 0.155, 0.1131], ["Zr", "16g", 0.1219, 0.0739, 0.8809], ["Cl", "8d", 0.2536, 0, 0], ["Cl", "8e", 0.25, 0.3401, 0.25], ["Cl", "8f", 0, 0.1571, 0.7398], ["Cl", "16g", 0.1245, 0.0868, 0.2487], ["Cl", "16g", 0.1241, 0.2455, 0.9927]], "relaxed_in": "r²SCAN+rVV10", "starting_structure": "a calculated one from the Materials Project"}, "ground_state": {"method": "r²SCAN+rVV10", "program": "dft", "energy_above_hull_meV_per_atom": 0, "magnetic_order": "none"}, "notes_on_the_results": {"notes": ["Every transition is moved up by 0.59 eV, which makes the least direct gap 2.32 eV, as in HSE06. The band gap in HSE06 is 2.28 eV, and without phonons nothing is absorbed between the two.", "The transition across r²SCAN+rVV10's least direct gap, at Γ, is forbidden or nearly so: its Kane energy 2|p|²/m is under 0.01 eV. The first transition at that point whose mean Kane energy is 1 eV or more lies 1.86 eV higher.", "The polarisations' onsets lie close together: their spread, from where one reaches 1 per μm to where all do, is 0.04 eV.", "Up to 9 eV, the mean ε₂, smoothed by 0.1 eV, has 5 peaks, of which the lowest in energy and the most prominent are 3.6 at 2.6 eV, 3.4 at 3.2 eV, 8.3 at 4.6 eV and 5.9 at 5.8 eV.", "The mean index rises by 0.5040 from 656 to 486 nm, for an Abbe number of 3.1, which doesn't count, since the crystal absorbs at or near those wavelengths.", "Sunlight (AM1.5G) offers 9.3 mA/cm² above the band gap of 2.28 eV, of which a film 500 nm thick on a mirror, with no reflection at its front, absorbs 8.2. With only the radiative loss of a perfect absorber with that gap, a film's efficiency would be 14.9%.", "If this gap lies between the filled and the empty d levels of Fe, HSE06 may overstate it, since in pyrite it sets such levels over 1 eV farther apart than GW does (Zhang and Jiang, 2021, Front. Chem. 9, 747972). The onsets would then be too high, and the index too low."]}, "run_times": {"this_property": ["HSE06 single point with band energies (42 atoms, 4 k-points, bands at 3 k-points): 29 s on 32 vCPUs (AMD EPYC).", "r²SCAN+rVV10 single point with independent-particle optics (42 atoms, 16 k-points, 8-point k-mesh for the optics, 450 bands, k·p interpolation between the k-points): 96 s on 16 vCPUs (AMD EPYC).", "r²SCAN+rVV10 single point with independent-particle optics (42 atoms, 16 k-points, 1 k-point for the optics, 143 empty bands): 53 s on 16 vCPUs (AMD EPYC).", "Together these used 55 vCPU-minutes."]}}